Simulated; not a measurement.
{"formula": "HgCd3Se4", "space_group": "P-43m", "property": "point defect", "of": {"defect": "In on Cd's site"}, "method": {"name": "HSE06 supercell at one k-point, with the atoms held where r²SCAN+rVV10 left them after a search in PBEsol, and corrected for its size", "program": "VASP 6.6.1, with our DFT code for the band gap and the permittivities, and pydefect 0.10.1 for the correction"}, "notes": ["Charges from +1 to −1 were calculated, in a supercell of 48 atoms whose images lie 10.6 Å apart. There, at one mean-value k-point, away from Γ, VASP relaxed nine defect structures with PBEsol, and then, with r²SCAN+rVV10, the best at each charge that the defect held. A relaxation stops, often at its first step in the second functional, once it is predicted to gain under 4 meV more in the first or 8 meV in the second, and that gain is counted. One that runs out of steps may have up to 50 meV left. The size correction (after Kumagai and Oba) uses a static permittivity of 13.1.", "Only the nearest neighbours are listed, so longer bonds may be left out.", "A shallow level's depth isn't the hybrid's own, since the model takes its mass and permittivity from the study in r²SCAN.", "The remaining notes are on the crystal's structure and ground state.", "Without spin–orbit coupling, a narrow gap in r²SCAN+rVV10 of a compound of Sb, Te, Hg or Tl can be too wide as well as too narrow.", "With spin–orbit coupling a gap in r²SCAN+rVV10 is usually too narrow, so it needn't be nearer the real one than the gap without."], "structure": {"cell": {"a": 6.112}, "sites": [["Hg", "1a", 0, 0, 0], ["Cd", "3c", 0, 0.5, 0.5], ["Se", "4e", 0.2516, 0.2516, 0.2516]], "relaxed_in": "r²SCAN+rVV10", "starting_structure": "a calculated one from the Alexandria database"}, "values": {"host_band_gap_eV": 1.07, "stable_charges": [1, 0], "transition_levels": [{"charges": "+1/0", "above_valence_band_eV": 1.07, "below_conduction_band_eV": 0.0, "kind": "shallow donor"}]}, "ground_state": {"method": "r²SCAN+rVV10", "program": "our DFT code", "energy_above_hull_meV_per_atom": 9, "magnetic_order": "none"}, "notes_on_the_results": {"notes": ["VASP then ran HSE06 on two of the defect's structures and on the perfect cell, with the atoms held. Those are the states that were stable in r²SCAN or might become so, and the hybrid hasn't tested any other charge. The valence-band top is the perfect cell's highest level, moved by r²SCAN's step from its k-point to the true top, and the gap of 1.1 eV is HSE06's by our DFT code. These values leave out spin–orbit coupling, which narrows the ground state's gap by 0.11 eV.", "As the Fermi level rises through the gap, the defect's charge goes from +1 to 0. (+1/0) is shallow: no deeper state of its electron was found, and a hydrogen-like model with a calculated band mass of 0.083 free-electron masses binds it by under 0.01 eV. No negative state was found to be stable in the gap.", "Counting from the valence-band top, the study from r²SCAN+rVV10's energies, in the same gap, has (+1/0) shallow, under 0.01 eV from the conduction-band bottom by a hydrogen-like model.", "At a charge of +1, it has 4 Se at 2.59 Å, where Cd had 4 Se at 2.64 Å."], "on_the_method": {"known_error": "Twenty donors' levels were 0.13 eV from measured ones on average, but the eight deeper than 0.1 eV were 0.3 off and the worst 1.2."}}, "run_times": {"this_property": ["Our DFT code, r²SCAN single point, 2 runs (8 atoms): 7 s (54 k-points) and 10 s (256 k-points) on 4 vCPUs (AMD EPYC).", "Our DFT code, r²SCAN single point with band energies, 2 runs (8 atoms, 5×5×5 k-mesh): 6 s (bands at 2 k-points) and 14 s (bands at 36 k-points) on 4 vCPUs (AMD EPYC).", "Our DFT code, HSE06 single point (8 atoms, 5×5×5 k-mesh): 26 s on 16 vCPUs (AMD EPYC).", "Our DFT code, r²SCAN single point with band energies (8 atoms, 5×5×5 k-mesh, bands at 4 k-points): 6 s on 4 vCPUs (Intel Xeon 6975P-C).", "Our DFT code, r²SCAN DFPT Γ-point phonons, permittivity and Born charges with their ground state (8 atoms, 256 k-points, further k-points of its own for the field's response): 2.3 min on 4 vCPUs (AMD EPYC 9R45).", "pydefect, finite-size charge corrections, 13 runs: 2 to 4 s each on 4 vCPUs, summing to 39 s.", "Its runs, timed or not, include those on the perfect crystal, and the semilocal search for the defect's structures."]}}